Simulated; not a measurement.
{"material": "4 layers of InSe, stacked as AbbA BccB AbbA BccB, with added electrons or holes", "series": ["4 layers of InSe, stacked as AbbA BccB AbbA BccB: the density of added electrons changes"], "method": "Plane-wave PAW DFT in VASP, for free-standing layers, in r²SCAN+rVV10, rev-vdW-DF2, rev-vdW-DF2 with spin–orbit coupling and LDA at 380 eV and 24×24 k-points. Each method's structures were relaxed with no field or carriers, and their atoms are held, so only the electrons respond. Electrons are added, or for a negative density taken away, with Fermi–Dirac fillings at 300 K and a truncated Coulomb interaction. So their field is the same on both sides, as between two distant, equal gates. A point is null where that field would pull the electrons out into the vacuum. Energies are the electrons' free energies. There is no magnetism, and spin–orbit coupling only where it's named, though it can decide which valleys the carriers fill. VASP's BRMIX warning comes at the first mixing, since the runs start from neutral atoms. At +0.3×10¹³ electrons/cm² the carriers can fill light pockets, so all but the energies are from 42×42 k-points. Each layer's type of structure is assumed, and it may never have been made in that form. The FFT grids are set by hand, so that compared runs share them, and VASP warns wherever one is under its accurate size.", "definitions": "A stacking's letters are its planes' sites from the bottom, with capitals for the anions and a space between layers. The potential's step is the electrostatic potential in the vacuum above less that below, and so is positive where the dipole points up. With carriers, each side's sloping potential is carried on to the plane midway between the outermost atoms. Each list runs over the stated points.", "known_errors": ["Against measurements, r²SCAN+rVV10's mean absolute error, as a share of their mean, is 38% for the steps of MoS₂'s and WSe₂'s bilayers with up to 5×10¹² carriers/cm² (Deb et al., arXiv:2206.12215; 9 values, mostly too high; 82% in changes between like cases, with 8 of 13 the right way; mark missed). The marks are our own, and were set beforehand. In rev-vdW-DF2 with spin–orbit coupling the error is 52%, with 13 of those changes the right way. Those devices had one gate, where this calculation has two, and their authors warn that the probe underestimates the step under a gate.", "With the atoms held, the lattice's own response is missing."], "added_electrons_1e13_per_cm2": [-3, -1, -0.3, 0, 0.3, 1, 3], "stack": {"potential's_step_mV": {"r²SCAN+rVV10": [-0.7, -0.1, -0.6, -1.0, -0.2, 0.1, -6.7], "rev-vdW-DF2": [-6.9, -7.6, -8.2, -8.5, -8.3, -8.0, -11.8], "rev-vdW-DF2 with spin–orbit coupling": [-6.7, -7.6, -8.3, -8.7, -8.4, -8.0, -11.7], "LDA": [-11.5, -12.5, -13.1, -13.4, -13.0, -12.5, -16.0]}, "carriers'_share_on_each_layer_from_the_bottom": {"r²SCAN+rVV10": [[0.2, 0.3, 0.3, 0.2], [0.16, 0.33, 0.34, 0.16], [0.15, 0.34, 0.35, 0.15], null, [0.2, 0.31, 0.29, 0.2], [0.21, 0.29, 0.28, 0.21], [0.27, 0.23, 0.22, 0.28]], "rev-vdW-DF2": [[0.2, 0.3, 0.31, 0.2], [0.17, 0.33, 0.33, 0.17], [0.16, 0.33, 0.34, 0.16], null, [0.23, 0.28, 0.26, 0.23], [0.23, 0.28, 0.26, 0.23], [0.25, 0.25, 0.24, 0.26]], "rev-vdW-DF2 with spin–orbit coupling": [[0.2, 0.3, 0.3, 0.2], [0.17, 0.32, 0.33, 0.17], [0.16, 0.33, 0.34, 0.16], null, [0.23, 0.28, 0.26, 0.23], [0.23, 0.28, 0.26, 0.23], [0.25, 0.25, 0.24, 0.26]], "LDA": [[0.18, 0.31, 0.32, 0.19], [0.16, 0.33, 0.34, 0.17], [0.16, 0.34, 0.35, 0.16], null, [0.23, 0.28, 0.26, 0.23], [0.23, 0.28, 0.26, 0.23], [0.25, 0.25, 0.24, 0.25]]}, "Fermi_level_over_the_carriers'_band_edge_meV": {"r²SCAN+rVV10": [1.0, 42.0, 77.0, null, 39.0, 132.0, 339.0], "rev-vdW-DF2": [7.0, 45.0, 78.0, null, 48.0, 152.0, 404.0], "rev-vdW-DF2 with spin–orbit coupling": [5.0, 43.0, 77.0, null, 49.0, 154.0, 407.0], "LDA": [9.0, 45.0, 79.0, null, 50.0, 163.0, 430.0]}}, "r²SCAN+rVV10_structure_of_the_stack": {"cell_A": [[3.4685, -2.0026, 0.0], [3.4685, 2.0026, 0.0], [0.0, 0.0, 45.0]], "fractional_positions": {"Se": "0.0000 0.0000 0.1583; 0.0000 0.0000 0.2771; 0.3333 0.3333 0.3465; 0.3333 0.3333 0.4653; 0.0000 0.0000 0.5346; 0.0000 0.0000 0.6535; 0.3333 0.3333 0.7229; 0.3333 0.3333 0.8418", "In": "0.3333 0.3333 0.1867; 0.3333 0.3333 0.2487; 0.6667 0.6667 0.3750; 0.6667 0.6667 0.4369; 0.3333 0.3333 0.5631; 0.3333 0.3333 0.6250; 0.6667 0.6667 0.7514; 0.6667 0.6667 0.8133"}}, "run_times": ["r²SCAN+rVV10 relaxation in VASP, 2 runs (4 atoms): 139 to 314 s each on 8 vCPUs (AMD EPYC, Intel Xeon).", "r²SCAN+rVV10 relaxation in VASP (16 atoms): 1,792 s on 16 vCPUs (AMD EPYC).", "r²SCAN+rVV10 single point with carriers in VASP, 8 runs (16 atoms): 969 to 2,190 s each on 32 vCPUs (AMD EPYC).", "rev-vdW-DF2 relaxation in VASP (4 atoms): 170 s on 8 vCPUs (AMD EPYC).", "rev-vdW-DF2 relaxation in VASP (16 atoms): 550 s on 16 vCPUs (AMD EPYC).", "rev-vdW-DF2 single point with carriers in VASP, 8 runs (16 atoms): 330 to 1,777 s each on 32 vCPUs (AMD EPYC, Intel Xeon).", "rev-vdW-DF2 single point with carriers and spin–orbit coupling in VASP, 8 runs (16 atoms): 3,361 to 7,416 s each on 32 vCPUs (AMD EPYC, Intel Xeon).", "LDA relaxation in VASP (4 atoms): 49 s on 8 vCPUs (AMD EPYC).", "LDA relaxation in VASP (16 atoms): 419 s on 16 vCPUs (Intel Xeon).", "LDA single point with carriers in VASP, 8 runs (16 atoms): 172 to 668 s each on 32 vCPUs (AMD EPYC, Intel Xeon)."]}